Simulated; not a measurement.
{"formula": "Y2Te", "space_group": "Pnma", "property": "a calculation that gave no result", "of": {"calculation": "magnetocrystalline anisotropy", "settings": {"functional": "r2SCAN", "self-consistent": false}}, "method": {"name": "magnetocrystalline anisotropy, for the crystal as relaxed in r²SCAN+rVV10", "program": "dft"}, "caution": "The crystal's structure or ground state is in some doubt; see the notes after the results.", "structure": {"cell": {"a": 8.229, "b": 3.963, "c": 10.566}, "sites": [["Y", "4c", 0.0046, 0.25, 0.1641], ["Y", "4c", 0.3408, 0.25, 0.9451], ["Te", "4c", 0.1975, 0.25, 0.6701]], "relaxed_in": "r²SCAN+rVV10", "starting_structure": "a calculated one from the Alexandria database"}, "ground_state": {"method": "r²SCAN+rVV10", "program": "dft", "energy_above_hull_meV_per_atom": 48, "magnetic_order": "ferromagnetic", "kind_of_order_is_decided_in_this_method": false}, "notes_on_the_results": {"notes": ["The anisotropy is not settled, since the spins' response to spin–orbit coupling could not be solved.", "The remaining notes are on the crystal's structure and ground state.", "Another structure of this formula, one built by analogy with a form of Dy₂Te, in space group Pnma too but with its atoms arranged differently, lies 47 meV per atom below the crystal.", "The magnetic order is undecided, since the lowest states are too close to rank with confidence. DFT often gives a metal weak moments that the real one lacks, so this one's may not be real."]}, "run_times": {"this_calculation": ["r²SCAN single point with force-theorem magnetic anisotropy, stopped by an error (12 atoms, 180 k-points, spin-polarised): 2.3 min on 16 vCPUs (Intel Xeon)."]}}